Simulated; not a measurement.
{"formula": "La8PdCu2", "space_group": "C2/m", "property": "Bader charges", "method": {"name": "r²SCAN, with Bader's analysis of the density", "program": "our DFT code", "known_error": "In our tests on over 100 crystals, our DFT code's and VASP's mean charges of an element differed by 0.01 e in the median, and by about 0.3 e at most, in perchlorates, where our DFT code's match a calculation with all the electrons."}, "notes": ["Sites are numbered by element in the order of the structure's list, and are given only where an element's atoms differ by 0.05 e or more.", "A Bader charge is not an oxidation state: in a salt it's usually smaller, and in an alloy it also counts how the atoms share the space.", "Our own script averages the atoms' charges, and gives any maximum of the density on a bond between two like atoms of a non-metal or metalloid to those atoms.", "Electrons between the atoms, as in an electride, count as an atom's unless the density has a maximum there."], "values": {"mean_charges_e": {"La": 0.68, "Pd": -1.99, "Cu": -1.71}, "charges_of_unlike_sites_e": {"La1": 0.35, "La2": 0.93, "La3": 0.62, "La4": 0.8}, "mean_basin_volumes_Å3": {"La": 29.8, "Pd": 34.0, "Cu": 28.9}}, "structure": {"cell": {"a": 18.775, "b": 5.196, "c": 6.97, "beta": 103.62}, "sites": [["La", "4i", 0.087, 0, 0.4533], ["La", "4i", 0.1702, 0, -0.0186], ["La", "4i", 0.3025, 0, 0.6505], ["La", "4i", 0.4678, 0, 0.2069], ["Pd", "2a", 0, 0, 0], ["Cu", "4i", 0.316, 0, 0.2507]], "relaxed_in": "r²SCAN", "starting_structure": "a calculated one from the Alexandria database"}, "ground_state": {"method": "r²SCAN", "program": "our DFT code", "energy_above_hull_meV_per_atom": 29, "magnetic_order": "none"}, "run_times": {"this_property": ["Our DFT code, r²SCAN single point with Bader charges (11 atoms, 280 k-points): 18 s on 16 vCPUs (AMD EPYC)."]}}